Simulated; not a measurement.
{"formula": "SrPbBi2TiNb2O12", "space_group": "I4mm", "property": "band gap", "method": {"name": "HSE06, without phonons or spin–orbit coupling, but for the values that name the coupling", "program": "dft", "known_error": "In our tests on 25 oxides of early transition metals to which it gave 2 to 4 eV, HSE06 missed the measured gap, mostly an edge of absorption, by 0.4 eV on average, and was usually too wide."}, "notes": ["The change that spin–orbit coupling makes to the gap is from HSE06 made self-consistent with it.", "Coordinates of k are in the reciprocal axes of the conventional cell."], "structure": {"cell": {"a": 3.912, "c": 32.517}, "sites": [["Sr", "2a", 0, 0, -0.0001], ["Pb", "2a", 0, 0, 0.1178], ["Bi", "2a", 0, 0, 0.2715], ["Bi", "2a", 0, 0, 0.8464], ["Ti", "2a", 0, 0, 0.559], ["Nb", "2a", 0, 0, 0.433], ["Nb", "2a", 0, 0, 0.687], ["O", "2a", 0, 0, 0.3758], ["O", "2a", 0, 0, 0.4993], ["O", "2a", 0, 0, 0.6199], ["O", "2a", 0, 0, 0.7446], ["O", "4b", 0, 0.5, 0.0585], ["O", "4b", 0, 0.5, 0.1812], ["O", "4b", 0, 0.5, 0.3094], ["O", "4b", 0, 0.5, 0.4404]], "relaxed_in": "r²SCAN", "starting_structure": "a calculated one from the Materials Project"}, "values": {"band_gap_eV": 2.38, "gap_type": "indirect", "valence_top_at": "zone-boundary point k = (0.5, 0, 0.5)", "conduction_bottom_at": "zone-boundary point k = (0, 0, 1)", "least_direct_gap_eV": 3.18, "least_direct_gap_at": "zone-boundary point k = (0, 0, 1)", "band_gap_with_spin_orbit_eV": 2.35, "least_direct_gap_with_spin_orbit_eV": 3.18}, "ground_state": {"method": "r²SCAN", "program": "dft", "energy_above_hull_meV_per_atom": 25, "band_gap_eV": 1.62, "band_gap_with_spin_orbit_eV": 1.61, "magnetic_order": "none"}, "run_times": {"this_property": ["HSE06 single point with band energies, 2 runs (19 atoms): 18 s (25 k-points, bands at 2 k-points) and 56 s (49 k-points, bands at 5 k-points) on 16 vCPUs (Intel Xeon).", "HSE06+SOC single point with band energies (19 atoms, 25 k-points, bands at 2 k-points): 2.2 min on 32 vCPUs (Intel Xeon).", "Together these used 90 vCPU-minutes."]}}